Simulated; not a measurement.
{"formula": "C11H15N5S", "space_group": "P-1", "property": "spin–orbit splittings at the band edges", "method": {"name": "r²SCAN with spin–orbit coupling", "program": "dft", "known_error": "In our tests on 11 semiconductors with no atom heavier than tellurium, r²SCAN's split-off energies were typically 5% under the measured ones (in Carrier and Wei, arXiv:cond-mat/0403409), while its gaps are usually too narrow, and its spin splittings have had only one test against measurement (Sakano et al., arXiv:1205.3005)."}, "notes": ["The bands, and so the gap, were made self-consistent with spin–orbit coupling, with no atom moved.", "The crystal has an inversion, which with time reversal keeps every level twofold, so no band's spins are split.", "Coordinates of k are in the reciprocal axes of the conventional cell.", "The remaining notes are on the crystal's structure and ground state.", "In a crystal of molecules, the gap in r²SCAN+rVV10 was typically 35 to 45% narrower than by G₀W₀ in our tests."], "values": {"r²SCAN_gap_without_the_coupling_eV": 3.14, "r²SCAN_gap_with_the_coupling_eV": 3.14, "valence_top_at": "Γ", "conduction_bottom_at": "zone-boundary point k = (0, 0.5, −0.5)", "valence_spin_splitting_meV": 0, "valence_spin_splitting_coefficient_α_eV_Å": 0, "conduction_spin_splitting_meV": 0, "conduction_spin_splitting_coefficient_α_eV_Å": 0}, "structure": {"cell": {"a": 7.46, "b": 9.557, "c": 9.649, "alpha": 115.25, "beta": 104.8, "gamma": 96.27}, "sites": [["C", "2i", 0.0036, 0.0922, 0.3772], ["C", "2i", 0.0185, 0.0399, 0.7914], ["C", "2i", 0.0903, 0.5016, 0.8336], ["C", "2i", 0.1234, 0.7444, 0.2243], ["C", "2i", 0.2482, 0.3857, 0.4639], ["C", "2i", 0.3491, 0.3265, 0.3431], ["C", "2i", 0.4341, 0.3405, 0.1357], ["C", "2i", 0.4436, 0.2065, 0.3348], ["C", "2i", 0.4446, 0.7792, 0.25], ["C", "2i", 0.4678, 0.8488, 0.7812], ["C", "2i", 0.4713, 0.7802, 0.8827], ["H", "2i", 0.075, 0.6221, 0.8635], ["H", "2i", 0.1143, 0.9395, 0.5852], ["H", "2i", 0.1008, 0.9865, 0.1706], ["H", "2i", 0.1529, 0.244, 0.7891], ["H", "2i", 0.1506, 0.0496, 0.8803], ["H", "2i", 0.1372, 0.1076, 0.468], ["H", "2i", 0.1473, 0.4609, 0.7333], ["H", "2i", 0.1917, 0.5042, 0.9393], ["H", "2i", 0.2111, 0.5512, 0.2356], ["H", "2i", 0.2481, 0.5107, 0.5004], ["H", "2i", 0.3157, 0.3732, 0.571], ["H", "2i", 0.3963, 0.9438, 0.7913], ["H", "2i", 0.4003, 0.8171, 0.9727], ["H", "2i", 0.4312, 0.3987, 0.0603], ["H", "2i", 0.4447, 0.1565, 0.4168], ["N", "2i", 0.0289, 0.1939, 0.7947], ["N", "2i", 0.0966, 0.5979, 0.2102], ["N", "2i", 0.2938, 0.8333, 0.2528], ["N", "2i", 0.3446, 0.3924, 0.2447], ["N", "2i", 0.4078, 0.2532, 0.7503], ["S", "2i", 0.0049, 0.7161, 0.616]], "relaxed_in": "r²SCAN+rVV10", "starting_structure": "a measured one from the Crystallography Open Database"}, "ground_state": {"method": "r²SCAN+rVV10", "program": "dft", "energy_above_hull_meV_per_atom": 181, "magnetic_order": "none"}, "notes_on_the_results": {"notes": ["Without the coupling, neither edge is a threefold level that lies clear of the other bands, so no split-off energy is given.", "The remaining notes are on the crystal's structure and ground state.", "Its volume ends 7% smaller than in the measured structure from which it began. The calculation leaves out thermal and zero-point expansion."]}, "run_times": {"this_property": ["r²SCAN single point, 2 runs (64 atoms): 13 s (3×3×3 k-mesh) and 14 s (80 k-points) on 16 vCPUs.", "r²SCAN single point with band energies, 2 runs (64 atoms, 3×3×3 k-mesh): 17 s (bands at 84 k-points) and 19 s (bands at 14 k-points) on 16 vCPUs.", "r²SCAN+SOC single point with band energies (64 atoms, 3×3×3 k-mesh, with a search for the band edges over many further k-points): 21 s on 16 vCPUs (AMD EPYC).", "Together these used 22 vCPU-minutes."]}}